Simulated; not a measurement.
{"material": "amorphous Hf₅₂Y₂₇Si₂₁ oxide", "family": "amorphous high-κ oxides", "design": {"base": "Hf", "second": "Si", "second_percent": 21, "third": "Y", "third_percent": 27, "fourth": null, "fourth_percent": 0, "nitrogen": 0}, "nominal_atomic_percent": {"Hf": 18.15, "O": 65.1, "Si": 7.33, "Y": 9.42}, "method": "The learned potential PET-MAD-S 1.6 cooled 6 melts of about 100 atoms (starting temperature 4200 to 4500 K) at 92 to 99 K/ps, with its pressure corrected to DFT's, to 45% of their starting temperature, and then to 300 K in a few ps. r²SCAN+rVV10 then relaxed each glass's atoms and volume at 0 K. Springs kept the hot anions from pairing. So fast a quench leaves more disorder than a real glass has, and the composition may really crystallise or unmix. VASP then calculated the cells in r²SCAN+rVV10 at one k-point, without spin. A cell counts as relaxed if no force is over 0.15 eV/Å. A learned potential proposes how the ions follow a strain or a field, and directions in which it slides are pinned. That can leave one cell's modulus a fifth too high. The moduli are Voigt's averages, an upper bound. Neighbours are counted within 1.32 times the cation's usual distance to its three nearest anions, and their means are over the cations. The mean bond length averages each kind of bond's median. The formation energy is from the elements' crystals and molecules, whose runs had their own cutoff and k-meshes, with no correction. The electrons' responses are plain r²SCAN's. The spectrum is of independent electrons on a finer mesh, with the empty bands raised by HSE06's shift. Tauc's line is fitted where α is 30,000 to 200,000 per cm, and no gap is given where it ends well below the cells' lowest transitions. The index is at 633 nm, from ε∞ in a finite field, with that spectrum's dispersion.", "check_against_measurements": {"summary": "Against measurements on dense films and bulk glasses of oxides and oxynitrides, this method's mean error, and its root-mean-square error in a change, were: density 1% low and 5% (45 cases); Young's modulus 18% low and 21% (29 cases); index 1% high and 3% (34 cases); dielectric constant κ 3% low and 37% (76 cases); Tauc gap 13% low and 23% (31 cases, and 1 with no value). Over amorphous materials of all sorts, they were 1% high and 2% for 50 bond lengths, and 1% high and 13% for 53 coordination numbers. No formation energy or thermal conductivity was compared.", "properties": {"density": {"bar": "met", "least_change_taken_as_resolved": "12%"}, "Young's modulus": {"bar": "missed, with an error in a change of 21% (23% among films), against a bar of 11% and 64% for predicting no change", "least_change_taken_as_resolved": "26%"}, "refractive index": {"bar": "missed, with an error in a change of 4.1% among films, against a bar of 3.5% and 19% for predicting no change", "least_change_taken_as_resolved": "7%"}, "dielectric constant κ": {"bar": "missed, with an error in a change of 37% (45% among films), against a bar of 15% and 90% for predicting no change", "least_change_taken_as_resolved": "57%"}, "Tauc gap": {"bar": "missed, with an error in a change of 23%, against a bar of 9% and 39% for predicting no change", "least_change_taken_as_resolved": "26%"}, "mean bond length": {"bar": "missed, with an error in a change of 2.7% among films, against a bar of 2% and 22% for predicting no change", "least_change_taken_as_resolved": "4%"}, "mean coordination number": {"bar": "missed, with an error in a change of 13% (15% among films), against a bar of 10% and 69% for predicting no change", "least_change_taken_as_resolved": "17%"}}}, "density_g_per_cm3": {"mean": 7.003, "standard_error": 0.1, "cells": 6}, "youngs_modulus_gpa": {"mean": 120.033, "standard_error": 7.897, "cells": 5}, "refractive_index": {"mean": 1.955, "standard_error": 0.016, "cells": 4}, "static_dielectric_constant": {"mean": 15.443, "standard_error": 0.784, "cells": 4}, "tauc_gap_ev": {"mean": 5.642, "standard_error": 0.066, "cells": 4}, "mean_coordination": {"mean": 6.019, "standard_error": 0.091, "cells": 6}, "mean_bond_length_angstrom": {"mean": 2.106, "standard_error": 0.008, "cells": 6}, "formation_energy_ev_per_atom": {"mean": -3.615, "standard_error": 0.012, "cells": 6}, "reuss_lower_bound_on_youngs_modulus_gpa": 97.769, "neighbours": {"Hf": {"O": {"number": 6.294, "median_distance_angstrom": 2.098}}, "O": {"Hf": {"number": 1.759, "median_distance_angstrom": 2.098}, "Si": {"number": 0.454, "median_distance_angstrom": 1.633}, "Y": {"number": 1.013, "median_distance_angstrom": 2.333}}, "Si": {"O": {"number": 4.023, "median_distance_angstrom": 1.633}}, "Y": {"O": {"number": 7.054, "median_distance_angstrom": 2.333}}}, "spectrum": {"note": "Near and below the gap it includes the defect states that so fast a quench leaves.", "photon_energy_ev": [4.6, 5.1, 5.6, 6.1, 6.6, 7.1, 7.6, 8.1, 8.6], "epsilon_2": [0.0, 0.0, 0.016, 0.237, 0.813, 1.887, 3.006, 3.942, 4.415]}, "notes_on_the_results": {"remarks": ["Cell 2 gave no elastic constants. They came out unstable, which this method's noise can cause.", "HSE06's highest filled and lowest empty levels at Γ, which may be a defect's, lie 5.67, 5.29, 5.42, 5.52 eV apart in the cells. It puts the six levels on each side of the gap 1.11 eV further apart, on average, than r²SCAN does.", "Tauc's line is fitted to the cells' mean r²SCAN spectrum of independent electrons, raised by that much, where α is 30,000 to 200,000 cm⁻¹. α first reaches 10,000 cm⁻¹ at 5.85 eV and 100,000 cm⁻¹ at 6.55 eV.", "The cells' own indices are 1.990, 1.944, 1.972, 1.915, and those cells' mean density is 6.980 g/cm³."]}, "run_times": ["melt and quench on the learned potential PET-MAD-S 1.6 (with VASP's single points, to correct its pressure), 6 runs (98 to 103 atoms): 6,054 to 7,812 s each on 4 vCPUs (AMD EPYC).", "r²SCAN+rVV10 relaxation in VASP, 6 runs (98 to 103 atoms): 264 to 764 s each on 16 vCPUs (AMD EPYC, Intel Xeon).", "r²SCAN response to a field in VASP, 4 runs (98 to 100 atoms): 994 to 2,345 s each on 16 vCPUs (AMD EPYC, Intel Xeon).", "r²SCAN+rVV10 force constants in VASP, 4 runs (98 to 100 atoms): 741 to 1,071 s each on 16 vCPUs (AMD EPYC).", "r²SCAN+rVV10 elastic constants in VASP, 5 runs (98 to 103 atoms): 900 to 1,162 s each on 16 vCPUs (AMD EPYC, Intel Xeon).", "HSE06 levels in VASP, 4 runs (98 to 100 atoms): 114 to 282 s each on 16 vCPUs (AMD EPYC, Intel Xeon).", "r²SCAN optical spectrum in VASP, 4 runs (98 to 100 atoms): 613 to 1,107 s each on 16 vCPUs (AMD EPYC, Intel Xeon).", "r²SCAN+rVV10 elastic constants in VASP, with no result: 1,373 s on 16 vCPUs (Intel Xeon)."]}